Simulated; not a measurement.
{"formula": "Ag2PdO2", "space_group": "Immm", "property": "pair of antisites", "of": {"defect": "Ag and Pd on each other's sites", "charge": 0}, "method": {"name": "r²SCAN supercell, relaxed in a fixed cell", "program": "dft", "known_error": "It wasn't checked against measurement; in our tests larger cells changed it by up to 0.52 eV, and may change it by more where the two atoms aren't neighbours or leave their sites."}, "notes": ["Two nearby atoms of unlike elements, from among Ag and Pd, were exchanged in a supercell of 80 atoms that repeats every 10.9 Å, and all atoms were relaxed in the fixed cell.", "Only the neutral defect was calculated, though in a crystal with a gap a charged one may cost less.", "The remaining notes are on the crystal's structure and ground state.", "r²SCAN puts Cu's and Ag's filled d levels too high, so such a compound's gap is typically 0.8 to 1.5 eV too narrow, and can close."], "structure": {"cell": {"a": 3.01, "b": 4.554, "c": 9.938}, "sites": [["Ag", "4i", 0, 0, 0.3576], ["Pd", "2a", 0, 0, 0], ["O", "4j", 0.5, 0, 0.1392]], "relaxed_in": "r²SCAN", "starting_structure": "a measured one from the Crystallography Open Database"}, "values": {"energy_to_exchange_two_nearby_atoms_eV": 1.31}, "ground_state": {"method": "r²SCAN", "program": "dft", "energy_above_hull_meV_per_atom": 33, "magnetic_order": "none"}, "notes_on_the_results": {"notes": ["The pair is Ag–Pd (3.07 Å), whose exchange takes 1.31 eV.", "The mean distance to the atoms that were nearest to each site goes from 2.28 to 2.01 Å with Pd on Ag's site (2 O) and from 2.04 to 2.33 Å with Ag on Pd's site (4 O, which end at 2.19 to 2.48 Å). The distances that shorten by 0.4 Å or more, to under 3.6 Å, are 2 O–O from 3.51 to 3.03 Å.", "The crystal's gap in r²SCAN is 0.26 eV, and the swap leaves no level deep in it, and no free electrons or holes.", "A learned potential (PET-OMat) gave DFT its first guess, and found no other low minimum by pushing the atoms around this pair, leaving aside any in which it goes back."]}, "run_times": {"this_property": ["The learned potential PET-OMat, relaxations of a supercell with an antisite pair (80 atoms, 1 defect position): 52 s on 16 vCPUs (AMD EPYC).", "r²SCAN relaxation in a fixed cell, 2 runs (80 atoms, 16 k-points): 59 s (5 steps) and 94 s (8 steps) on 16 vCPUs (AMD EPYC).", "r²SCAN single point, 3 runs (80 atoms): from 70 s (16 k-points, spin-polarised) to 2.1 min (32 k-points) on 16 vCPUs, summing to 4.8 min.", "r²SCAN single point, 2 runs (5 atoms): 7 s (256 k-points) and 8 s (512 k-points) on 4 vCPUs.", "Together these used 2.2 vCPU-hours.", "Its runs, timed or not, include those on the perfect crystal."]}}